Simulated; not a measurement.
{"formula": "Fe3O4", "space_group": "Imma", "property": "a first look at the mean thermal expansion and, from orthorhombic up, each axis's", "method": {"name": "quasi-harmonic phonons in a learned potential, starting from the crystal as relaxed in r²SCAN+U (U = 2.5 eV on Fe)", "program": "the learned potential PET-OMat", "settings": {"potential": "PET-OMat"}, "run_in": "PET-OMat", "in_general": "The potential, not DFT, relaxes the crystal, whose phonons are calculated with it pulled and pushed. Grüneisen's relation gives the expansion, at the volume of 0 K. A potential's phonons can change erratically with strain. Which axis expands most is often wrong. The potential gives the forces and stresses. Our own scripts relax the crystal and take its compliance and force constants by finite differences, phonopy interpolates those, and the scripts sum over the modes."}, "values": {"mean_linear_thermal_expansion_at_300_K_by_a_learned_potential_in_10⁻⁶/K": null, "mean_linear_thermal_expansion_from_300_to_1000_K_by_a_learned_potential_in_10⁻⁶/K": null, "mean_Grüneisen_parameter_at_300_K_by_a_learned_potential": null, "thermal_pressure_coefficient_at_300_K_by_a_learned_potential_in_MPa/K": null, "Reuss_bulk_modulus_at_300_K_by_a_learned_potential_in_GPa": null, "heat_capacity_at_constant_pressure_at_300_K_by_a_learned_potential_in_J/(K·mol_of_atoms)": null, "thermal_expansion_along_a_at_300_K_by_a_learned_potential_in_10⁻⁶/K": null, "thermal_expansion_along_b_at_300_K_by_a_learned_potential_in_10⁻⁶/K": null, "thermal_expansion_along_c_at_300_K_by_a_learned_potential_in_10⁻⁶/K": null}, "structure": {"cell": {"a": 5.914, "b": 5.979, "c": 8.506}, "sites": [["Fe", "4a", 0, 0, 0], ["Fe", "4c", 0.25, 0.25, 0.25], ["Fe", "4e", 0, 0.25, 0.6309], ["O", "8h", 0, 0.0041, 0.2382], ["O", "8i", 0.2358, 0.25, 0.9982]], "relaxed_in": "r²SCAN+U (U = 2.5 eV on Fe)", "starting_structure": "a measured one from the Crystallography Open Database"}, "notes_on_the_results": {"notes": ["Thermal expansion, quasi-harmonic to first order, in the learned potential PET-OMat, which learned PBE. The potential itself relaxed the crystal, to 11.26 Å³ per atom, and every value here is for that structure, which DFT didn't relax. The expansion isn't settled, since some modes change so steeply with strain that the approximation fails by 300 K, as it does near a soft mode or in a very anharmonic crystal. Taken at face value it gives a mean linear coefficient of 13.8 × 10⁻⁶/K. The numbers that follow may be far off, and aren't counted as results. The phonons are on a dense mesh, with the crystal pulled and pushed a little. The axes are those of its cell in Imma, with a = 6.04, b = 6.07 and c = 8.59 Å. The values along them are very unsure: the length of our pulls alone can part two equivalent directions by 10 × 10⁻⁶/K, as it did when hcp Zr was treated as orthorhombic. It leaves out electrons, spins, defects, melting and other changes of phase, and any anharmonicity beyond the modes' shift with strain. PET-OMat learned the oxides and fluorides of Fe with a Hubbard U. PET-OMat takes no spins as input, and learned mostly from parallel ones.", "At 300 K the mean linear coefficient is 13.8 × 10⁻⁶/K: 9.8 along a, 12.8 along b and 18.7 along c. The mean coefficient is 5.8 at 100 K, 11.2 at 200 K, 15.0 at 400 K, 15.6 at 500 K and 16.2 at 700 K. By 1000 K its length along an axis has changed by over 1.7%, beyond which this first-order theory isn't trusted. At face value, and if the crystal stays solid, it gives an average of 15.9 from 300 to 1000 K, which isn't counted as a result. The modes and the stiffness are kept as at 0 K, so a real crystal's coefficient usually rises further when hot.", "At 300 K the coefficient is the mean Grüneisen parameter, 2.00, times the heat capacity, 2.94 J/(K cm³), over three times the bulk modulus, 142.4 GPa by Reuss's bound, all at the volume that zero-point motion gives at 0 K. The first two multiply to the thermal pressure coefficient, by which the pressure rises at fixed volume: 5.88 MPa/K.", "The lowest third of the modes, at 164 cm⁻¹ on average and with 81% of their kinetic energy on Fe, have a Grüneisen parameter of 2.21, and add 6.0 × 10⁻⁶/K to the mean coefficient. For the middle third (312 cm⁻¹, 62% on O) those are 1.84 and 4.4, and for the highest (488 cm⁻¹, 90% on O) 1.88 and 3.5.", "If the cell were held, the thermal pressure would grow by 5.62 along a, 5.74 along b and 6.23 along c, in MPa/K. The compliances that turn that into strain, at the volume of 0 K, are S₁₁ = 6.10, S₂₂ = 5.22, S₃₃ = 7.46, S₁₂ = −0.97, S₁₃ = −3.03 and S₂₃ = −1.88 per TPa.", "Zero-point motion changes the static crystal's volume by +1.12%, and warming to 300 K by a further +0.72%. That takes the bulk modulus from the static crystal's 151.2 GPa to 136.5. The heat capacity at 300 K is 20.2 J/(K·mol of atoms) at constant volume, and 20.7 at constant pressure."]}, "run_times": {"this_calculation": ["The learned potential PET-OMat, relaxation (14 atoms): 10 s on 4 vCPUs (AMD EPYC).", "The learned potential PET-OMat, relaxation, and quasi-harmonic phonons in supercells (14-atom unit cell): 2.8 min on 4 vCPUs (AMD EPYC).", "Together these used 12 vCPU-minutes."]}}